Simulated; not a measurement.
{"formula": "YAg2F6", "space_group": "Immm", "property": "plasma frequency and Fermi velocity", "method": {"name": "r²SCAN", "program": "The DFT code and BoltzTraP2 26.3.1", "known_error": "In our tests on 28 metals, its plasma frequencies missed the measured ones by 13% in the median and were mostly too high, most of all in the magnets Fe and FeSn, at 1.7 and 2.6 times the measured."}, "notes": ["BoltzTraP2 interpolated the bands from 766 irreducible k-points. The sums over the Fermi surface are at 300 K, without spin–orbit coupling. The plasma frequency is Drude's, unscreened. All electrons are taken to have one mean free path λ, which isn't calculated. Correlations that make electrons heavier are left out.", "These are the figures of the magnetic order that is given, and can change much with that order.", "The remaining notes are on the crystal's structure and ground state.", "Without a U, r²SCAN can turn an insulating oxide or halide with moments into a metal.", "r²SCAN can give a metal moments that are too large, or that the real one lacks, and can choose the wrong order."], "caution": "Some of these results are doubtful; see the notes after them.", "structure": {"cell": {"a": 3.736, "b": 5.462, "c": 12.158}, "sites": [["Ag", "4i", 0, 0, 0.3307], ["Y", "2a", 0, 0, 0], ["F", "4h", 0, 0.2712, 0.5], ["F", "8l", 0, 0.2491, 0.1539]], "relaxed_in": "r²SCAN", "starting_structure": "a calculated one from the Alexandria database"}, "values": {"plasma_frequency_eV": 1.24, "rms_fermi_velocity_1e5_m_per_s": 1.98, "resistivity_times_mean_free_path_1e-16_ohm_m2": 62.8, "lowest_plasma_frequency_eV": 0.15, "highest_plasma_frequency_eV": 2.11, "resistivity_times_mean_free_path_along_best_axis_1e-16_ohm_m2": 21.9, "resistivity_times_mean_free_path_along_worst_axis_1e-16_ohm_m2": null, "spin_polarisation_of_current_percent": -100}, "ground_state": {"method": "r²SCAN", "program": "dft", "energy_above_hull_meV_per_atom": 47, "magnetic_order": "ferromagnetic", "kind_of_order_is_decided_in_this_method": false}, "notes_on_the_results": {"notes": ["The plasma frequency is 2.11 eV along a, 0.44 along b and 0.15 along c, with a root mean square of 1.24.", "The resistivity times λ is 21.9 × 10⁻¹⁶ Ω m² along a, 523 along b and 4300 along c, with a harmonic mean of 62.8. A product of over 999 isn't given as a value, since it is only rough, and the k-mesh's noise can make it far too low.", "The mean plasma frequency is 0.00 eV for the majority spin and 1.24 eV for the minority spin, which add in squares. In these sums the two spins have 0.00 and 0.21 states per eV and atom. With one relaxation time, the current's spin polarisation is 100%, in favour of the minority spin.", "A plasma frequency under 0.2 eV may be mostly the k-mesh's noise.", "Its free electrons move almost only along one direction. Such a metal often opens a gap by a Peierls distortion, which needs a larger cell or less symmetry than the relaxation allows.", "In this method it has few carriers, whose number rests on a slight overlap of the bands, so these figures are only rough.", "The remaining notes are on the crystal's structure and ground state.", "The magnetic order is undecided, since the lowest states are too close to rank with confidence."]}, "run_times": {"this_property": ["r²SCAN single point with band energies, 6 runs (9 atoms, 768 k-points, spin-polarised): from 13 s (bands at 112 k-points) to 23 s (bands at 320 k-points) on 16 vCPUs (AMD EPYC), summing to 1.9 min.", "BoltzTraP2, band interpolation and Boltzmann transport, 3 runs (9 atoms, 5 bands): from 4 s (112 irreducible k-points) to 6 s (766 irreducible k-points) on 4 vCPUs (AMD EPYC), summing to 14 s.", "Together these used 31 vCPU-minutes."]}}